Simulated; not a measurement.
{"formula": "CoRh2S4", "space_group": "Fd-3m", "property": "effective masses", "method": {"name": "r²SCAN without spin–orbit coupling or phonons, as the bare bands' conductivity masses, averaged over each edge's carriers at 300 K", "program": "The DFT code and BoltzTraP2 26.3.1", "known_error": "We have no test on magnets, whose masses depend strongly on the functional."}, "notes": ["The distance to the next band is the least at one k-point, among the states within 0.1 eV of the edge.", "The moments are held in their order, which a real crystal may have lost at 300 K. Another order, even of nearly the same energy, can halve or double a heavy mass.", "Coordinates of k are in the reciprocal axes of the conventional cell.", "The remaining notes are on the crystal's structure and ground state.", "r²SCAN's large moments can open a gap in a chalcogenide or pnictide of Fe, Co or Ni that is really a metal, as FeSe is, though a real gap may also be over twice as wide.", "r²SCAN can choose the wrong magnetic order, or give one to a crystal that really has none."], "caution": "Some of these results are doubtful; see the notes after them.", "values": {"electron_mass_mₑ": 1.0, "electron_density_of_states_mass_mₑ": 4.0, "effective_density_of_conduction_states_at_300_K_per_cm3": 2e+20, "conduction_bottom_at": "near k = (1, 0.08, 0.08)", "distance_to_the_next_conduction_band_of_its_spin_eV": 0.0, "hole_mass_mₑ": 0.79, "hole_density_of_states_mass_mₑ": 2.6, "effective_density_of_valence_states_at_300_K_per_cm3": 1.1e+20, "valence_top_at": "W", "distance_to_the_next_valence_band_of_its_spin_eV": 0.13}, "structure": {"origin_choice": 2, "cell": {"a": 9.821}, "sites": [["Co", "8a", 0.125, 0.125, 0.125], ["Rh", "16d", 0.5, 0.5, 0.5], ["S", "32e", 0.2589, 0.2589, 0.2589]], "relaxed_in": "r²SCAN", "starting_structure": "a calculated one from the Materials Project"}, "ground_state": {"method": "r²SCAN", "program": "dft", "energy_above_hull_meV_per_atom": 0, "magnetic_order": "antiferromagnetic"}, "notes_on_the_results": {"notes": ["The gap of these bands, 0.47 eV, is well under HSE06's, 1.44, but HSE06 can overstate the gaps of such compounds, so either may be the nearer.", "The real crystal may be a metal, without these band edges."]}, "run_times": {"this_property": ["r²SCAN single point with band energies (14 atoms, 6×6×6 k-mesh, bands at 16 k-points, spin-polarised): 67 s on 4 vCPUs (Intel Xeon).", "r²SCAN single point with band energies, 5 runs (14 atoms, 6×6×6 k-mesh, spin-polarised): from 25 s (bands at 44 k-points) to 97 s (bands at 320 k-points) on 16 vCPUs, summing to 4.7 min.", "BoltzTraP2, band interpolation and Boltzmann transport (14 atoms, 12 bands, 253 irreducible k-points): 13 s on 4 vCPUs (Intel Xeon).", "Together these used 81 vCPU-minutes."]}}